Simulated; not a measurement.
{"formula": "Sr5Pd2Au2", "space_group": "Cmce", "property": "Bader charges", "method": {"name": "r²SCAN, with Bader's analysis of the density", "program": "our DFT code", "known_error": "In our tests on over 100 crystals, our DFT code's and VASP's mean charges of an element differed by 0.01 e in the median, and by about 0.3 e at most, in perchlorates, where our DFT code's match a calculation with all the electrons."}, "notes": ["Sites are numbered by element in the order of the structure's list, and are given only where an element's atoms differ by 0.05 e or more.", "A Bader charge is not an oxidation state: in a salt it's usually smaller, and in an alloy it also counts how the atoms share the space.", "Our own script averages the atoms' charges, and gives any maximum of the density on a bond between two like atoms of a non-metal or metalloid to those atoms.", "Electrons between the atoms, as in an electride, count as an atom's unless the density has a maximum there.", "The values leave out spin–orbit coupling."], "values": {"mean_charges_e": {"Sr": 1.29, "Pd": -1.64, "Au": -1.59}, "charges_of_unlike_sites_e": {"Sr1": 1.24, "Sr2": 1.3}, "mean_basin_volumes_Å3": {"Sr": 21.5, "Pd": 37.7, "Au": 44.6}}, "structure": {"cell": {"a": 16.078, "b": 8.22, "c": 8.227}, "sites": [["Sr", "4a", 0, 0, 0], ["Sr", "16g", 0.1353, 0.1695, 0.3351], ["Pd", "8f", 0, 0.1198, 0.6197], ["Au", "8d", 0.2005, 0, 0]], "relaxed_in": "r²SCAN", "starting_structure": "a calculated one from the Alexandria database"}, "ground_state": {"method": "r²SCAN", "program": "our DFT code", "energy_above_hull_meV_per_atom": 20, "magnetic_order": "none"}, "run_times": {"this_property": ["Our DFT code, r²SCAN single point with Bader charges (18 atoms, 162 k-points): 19 s on 16 vCPUs (AMD EPYC)."]}}